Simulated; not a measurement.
{"fragment": "CH2CHC", "formula": "C3H3", "face": "TiSi(210)", "about": "Part of a network of reactions for the thermal atomic layer deposition of TiSi on itself. The slab was cut from the crystal at rev-vdW-DF2's lattice (a = 6.520, b = 3.632, c = 4.994 Å), and is 8.2 Å thick, with its lowest 56% of atoms held and Si outermost. In rev-vdW-DF2 it had the lowest surface energy of 38 endings of 9 low-index faces that aren't polar, each in its smallest cell, at chemical potentials midway between those of the film's equilibria with its two neighbouring solids. In rev-vdW-DF2's tests of this slab with Cl, CO and an adatom, a finer k-mesh than the energies' moved an energy of adsorption by up to 0.005 eV (0.3%), a wider cell (where the site was the same) by 0.006 eV (0.4%), and more held layers by 0.03 eV (1.6%), where the percentages are of those energies' mean size.", "method": "Plane-wave PAW DFT. rev-vdW-DF2 made the structures and vibrations, from starts that learned potentials proposed, and r²SCAN+rVV10, optB88-vdW and RPBE are single points on those structures. optB88-vdW is close kin to rev-vdW-DF2, so their agreement shows little, and RPBE has no dispersion, so it binds large fragments too weakly. A star marks what is adsorbed. Each fragment is alone in its cell on a clean face, where a film that grows is crowded and rough. Energies are electronic, with no zero-point energy unless they say so. The slab is Ti32Si32, with its lowest 36 atoms held, in a cell of 0.97 nm² by 25 Å, with a dipole correction. Its k-mesh is 2×2 shifted for structures and 3×3 shifted for energies, which are extrapolated from a Gaussian smearing of 0.2 eV. Each energy had a search for lower electronic states. rev-vdW-DF2's also tested for a magnet, and the other methods have spin only where it found one. Free molecules and solids were relaxed in rev-vdW-DF2 too, in cells and meshes of their own, and each method has one cutoff for them and the slab. Atoms count as bonded within 1.22 times the sum of their covalent radii plus 0.1 Å, and hollows of different stacking aren't told apart. Wavenumbers are with the slab held still, so by the reduced mass the stretch of a bond to one of its atoms is too low, by up to about half where that atom is much the lighter.", "search": "The learned potential PET-MAD relaxed 112 starts, which were made by docking it at random sites. It then tried 64 changes to the lowest. Another learned potential relaxed 144 more starts. DFT relaxed 4 of the proposed structures.", "known_errors": ["Against 9 binding energies of H, O and small molecules on Ru, Rh and Ir, derived from measurements, the mean absolute error was 0.33 eV (29% of the mean size) in rev-vdW-DF2, 0.49 (43%) in r²SCAN+rVV10, 0.33 (29%) in optB88-vdW and 0.29 (25%) in RPBE. In rev-vdW-DF2, all of them were too strong. RPBE's error is mostly that of NH₃ and two alkanes, which it binds too weakly or not at all. In rev-vdW-DF2, 7 differences between them of over 0.2 eV (0.61 on average) were 25% off, and 100% had the right sign. So rev-vdW-DF2 missed our pass mark (0.2 eV and 25%, with differences under 50% off and 85% right in sign). Trends between faces are barely tested. No measured case had a halogen, a precursor or a large ligand, or was on Mo or a compound.", "A random 75 early fragments were searched again, about three times as hard and from another seed. In rev-vdW-DF2 that found a state over 0.1 eV lower (3% of a mean formation energy) in 6 of them, by at most 0.8 eV. The larger ones among them had had about 50 to 65 starts on PET-MAD, where later ones have 112."], "formation_energy_eV": {"reaction": "3 CH4(g) → CH2CHC* + 4.5 H2(g)", "rev-vdW-DF2": 2.99, "r²SCAN+rVV10": 3.41, "optB88-vdW": 2.96, "RPBE": 4.03, "range": "1.07 eV, 32% of their mean size (0.45 eV without RPBE)", "signs": "agree"}, "in_rev-vdW-DF2": {"bonded": "C to 1 Si and 2 Ti; C to 1 Ti (×2)", "bonds_to_the_slab_Å": {"C1–Si(s)": [1.9], "C1–Ti(s)": [2.08, 2.17], "C2–Ti(s)": [2.33], "C4–Ti(s)": [2.43]}, "own_bonds_Å": {"C1–C2": 1.42, "C2–H3": 1.1, "C2–C4": 1.39, "C4–H5": 1.09, "C4–H6": 1.09}, "bader_charge_e": -1.47, "bader_charges_e": {"C1": -1.29, "C2": -0.08, "H3": 0.03, "C4": -0.2, "H5": 0.03, "H6": 0.04}, "work_function_eV": {"clean": 4.59, "with_it": 4.48}, "d_band_centre_of_the_bonded_atoms_when_clean_eV": 1.05, "largest_move_of_a_slab_atom_Å": 0.15, "wavenumbers_cm-1": "117 183 270 291 418 436 556 663 813 934 982 1165 1234 1373 1467 2986 3016 3124", "poses_and_their_eV_above_it_on_the_structures_mesh": [["C to 1 Si and 2 Ti; C to 1 Ti (×2)", 0.0], ["C to 1 Si and 2 Ti; C to 1 Ti (×2)", 0.16], ["C to 1 Si and 2 Ti; C to 1 Ti; C to 2 Ti; H to 1 Ti", 0.17], ["C to 1 Si and 2 Ti; C to 1 Ti (×2)", 0.23]], "structure_Å": "C1 0.00 0.00 0.80; C2 -0.96 -0.27 1.80; H3 -1.04 -1.31 2.15; C4 -2.00 0.59 2.14; H5 -1.90 1.67 2.00; H6 -2.81 0.26 2.80; Ti(s) 1.02 -0.94 -0.76; Ti(s) -1.87 0.31 -0.27; Si(s) 0.36 1.70 0.03"}, "run_times": ["a search for a fragment's poses with the learned potential PET-MAD (70 atoms): 320 s on 16 vCPUs (AMD EPYC).", "relaxations with a learned potential, and not DFT (70 atoms): 21 s on one shared H100.", "rev-vdW-DF2 relaxation of a slab, 5 runs (64 to 70 atoms): 43 to 161 s each on 16 vCPUs (AMD EPYC, Intel Xeon).", "rev-vdW-DF2 single point on a slab, with a search for lower electronic states, 3 runs (64 to 70 atoms): 60 to 227 s each on 16 vCPUs (AMD EPYC, Intel Xeon).", "r²SCAN+rVV10 single point on a slab, with a search for lower electronic states, 2 runs (64 to 70 atoms): 155 to 346 s each on 16 vCPUs (AMD EPYC, Intel Xeon).", "optB88-vdW single point on a slab, with a search for lower electronic states, 2 runs (64 to 70 atoms): 39 to 72 s each on 16 vCPUs (AMD EPYC, Intel Xeon).", "RPBE single point on a slab, with a search for lower electronic states, 2 runs (64 to 70 atoms): 32 to 38 s each on 16 vCPUs (AMD EPYC, Intel Xeon).", "rev-vdW-DF2 force constants of an adsorbate by finite differences in the DFT code (70 atoms): 1,147 s on 16 vCPUs (AMD EPYC)."]}